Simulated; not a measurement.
{"material": "amorphous Si₅₁Al₂₈P₂₁ oxide", "family": "silicate glasses and oxynitrides", "design": {"base": "Si", "second": "Al", "second_percent": 28, "third": "P", "third_percent": 21, "fourth": null, "fourth_percent": 0, "nitrogen": 0}, "nominal_atomic_percent": {"Al": 9.44, "O": 66.27, "P": 7.08, "Si": 17.2}, "method": "The learned potential PET-MAD-S 1.6 cooled 6 melts of about 99 atoms (starting temperature 3800 to 4500 K) at 83 to 99 K/ps, with its pressure corrected to DFT's, to 45% of their starting temperature, and then to 300 K in a few ps. r²SCAN+rVV10 then relaxed each glass's atoms and volume at 0 K. Springs kept the hot anions from pairing. So fast a quench leaves more disorder than a real glass has, and the composition may really crystallise or unmix. VASP then calculated the cells in r²SCAN+rVV10 at one k-point, without spin. A cell counts as relaxed if no force is over 0.15 eV/Å. A learned potential proposes how the ions follow a strain or a field, and directions in which it slides are pinned. That can leave one cell's modulus a fifth too high. The moduli are Voigt's averages, an upper bound. Neighbours are counted within 1.32 times the cation's usual distance to its three nearest anions, and their means are over the cations. The mean bond length averages each kind of bond's median. The formation energy is from the elements' crystals and molecules, whose runs had their own cutoff and k-meshes, with no correction. The electrons' responses are plain r²SCAN's. The spectrum is of independent electrons on a finer mesh, with the empty bands raised by HSE06's shift. Tauc's line is fitted where α is 30,000 to 200,000 per cm, and no gap is given where it ends well below the cells' lowest transitions. The index is at 633 nm, from ε∞ in a finite field, with that spectrum's dispersion.", "check_against_measurements": {"summary": "Against measurements on dense films and bulk glasses of oxides and oxynitrides, this method's mean error, and its root-mean-square error in a change, were: density 1% low and 5% (45 cases); Young's modulus 18% low and 21% (29 cases); index 1% high and 3% (34 cases); dielectric constant κ 3% low and 37% (76 cases); Tauc gap 13% low and 23% (31 cases, and 1 with no value). Over amorphous materials of all sorts, they were 1% high and 2% for 50 bond lengths, and 1% high and 13% for 53 coordination numbers. No formation energy or thermal conductivity was compared.", "properties": {"density": {"bar": "met", "least_change_taken_as_resolved": "12%"}, "Young's modulus": {"bar": "missed, with an error in a change of 21% (23% among films), against a bar of 11% and 64% for predicting no change", "least_change_taken_as_resolved": "26%"}, "refractive index": {"bar": "missed, with an error in a change of 4.1% among films, against a bar of 3.5% and 19% for predicting no change", "least_change_taken_as_resolved": "7%"}, "dielectric constant κ": {"bar": "missed, with an error in a change of 37% (45% among films), against a bar of 15% and 90% for predicting no change", "least_change_taken_as_resolved": "57%"}, "Tauc gap": {"bar": "missed, with an error in a change of 23%, against a bar of 9% and 39% for predicting no change", "least_change_taken_as_resolved": "26%"}, "mean bond length": {"bar": "missed, with an error in a change of 2.7% among films, against a bar of 2% and 22% for predicting no change", "least_change_taken_as_resolved": "4%"}, "mean coordination number": {"bar": "missed, with an error in a change of 13% (15% among films), against a bar of 10% and 69% for predicting no change", "least_change_taken_as_resolved": "17%"}}}, "density_g_per_cm3": {"mean": 2.336, "standard_error": 0.039, "cells": 6}, "youngs_modulus_gpa": {"mean": 61.636, "standard_error": 4.06, "cells": 6}, "refractive_index": {"mean": 1.479, "standard_error": 0.006, "cells": 4}, "static_dielectric_constant": {"mean": 4.22, "standard_error": 0.062, "cells": 4}, "tauc_gap_ev": {"mean": 7.137, "standard_error": 0.044, "cells": 4}, "mean_coordination": {"mean": 4.015, "standard_error": 0.01, "cells": 6}, "mean_bond_length_angstrom": {"mean": 1.639, "standard_error": 0.002, "cells": 6}, "formation_energy_ev_per_atom": {"mean": -2.871, "standard_error": 0.011, "cells": 6}, "reuss_lower_bound_on_youngs_modulus_gpa": 44.294, "neighbours": {"Al": {"O": {"number": 4.054, "median_distance_angstrom": 1.757}}, "O": {"Al": {"number": 0.578, "median_distance_angstrom": 1.757}, "P": {"number": 0.427, "median_distance_angstrom": 1.529}, "Si": {"number": 1.038, "median_distance_angstrom": 1.619}}, "P": {"O": {"number": 4.0, "median_distance_angstrom": 1.529}}, "Si": {"O": {"number": 4.0, "median_distance_angstrom": 1.619}}}, "spectrum": {"note": "Near and below the gap it includes the defect states that so fast a quench leaves.", "photon_energy_ev": [6.1, 6.6, 7.1, 7.6, 8.1, 8.6, 9.1, 9.6, 10.1], "epsilon_2": [0.002, 0.009, 0.025, 0.067, 0.146, 0.263, 0.461, 0.693, 0.968]}, "notes_on_the_results": {"remarks": ["HSE06's highest filled and lowest empty levels at Γ, which may be a defect's, lie 5.76, 5.67, 6.00, 6.34 eV apart in the cells. It puts the six levels on each side of the gap 1.12 eV further apart, on average, than r²SCAN does.", "Tauc's line is fitted to the cells' mean r²SCAN spectrum of independent electrons, raised by that much, where α is 30,000 to 200,000 cm⁻¹. α first reaches 10,000 cm⁻¹ at 7.40 eV and 100,000 cm⁻¹ at 8.95 eV.", "The cells' own indices are 1.465, 1.476, 1.479, 1.495, and those cells' mean density is 2.291 g/cm³."]}, "run_times": ["melt and quench on the learned potential PET-MAD-S 1.6 (with VASP's single points, to correct its pressure), 6 runs (98 to 103 atoms): 3,408 to 11,735 s each on 4 vCPUs (AMD EPYC, Intel Xeon).", "r²SCAN+rVV10 relaxation in VASP, 6 runs (98 to 103 atoms): 200 to 334 s each on 16 vCPUs (AMD EPYC, Intel Xeon).", "r²SCAN response to a field in VASP, 4 runs (98 atoms): 1,182 to 1,738 s each on 16 vCPUs (AMD EPYC).", "r²SCAN+rVV10 force constants in VASP, 4 runs (98 atoms): 383 to 642 s each on 16 vCPUs (AMD EPYC, Intel Xeon).", "r²SCAN+rVV10 elastic constants in VASP, 6 runs (98 to 103 atoms): 788 to 1,083 s each on 16 vCPUs (AMD EPYC, Intel Xeon).", "HSE06 levels in VASP, 4 runs (98 atoms): 112 to 243 s each on 16 vCPUs (AMD EPYC).", "r²SCAN optical spectrum in VASP, 4 runs (98 atoms): 365 to 950 s each on 16 vCPUs (AMD EPYC).", "r²SCAN response to a field in VASP (again, by damped steps, as the Born charges had missed their sum rule) (98 atoms): 2,450 s on 16 vCPUs (AMD EPYC)."]}